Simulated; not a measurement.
{"formula": "Ni5SnSe2", "space_group": "I4/mmm", "property": "magnetic ground state among collinear orders", "method": {"name": "r²SCAN+rVV10", "program": "dft", "known_error": "On metals of V to Ni other than oxides and halides in our tests, it told rightly whether a magnet has a net moment or is an antiferromagnet in 82 of 96, made strong magnets' net moments 14% too large on average, and gave moments to 13 of 22 that have no magnetic order. Its competing phases and elements may have used any of our builds. Put on one zero, their energies agreed within 0.13 meV per atom in nine of ten, but about one magnetic run in fifty ended in another state."}, "notes": ["The moments are spins alone, and a site's is that within a sphere whose radius is about 0.4 of its atom's shortest bond.", "A label such as Ni2 counts that element's sites, in the structure's order.", "The values with spin–orbit coupling rest on a further run, with no atom moved and the spins started along c. All the others leave it out.", "Plain r²SCAN's moments in the antiferromagnetic metals that we tested were about right where the measured ones are large, but 1 to 2 μB too high where those are about 2 μB or less. Plain r²SCAN also gives moments, small or large, to many metals that have no magnetic order."], "caution": "Some of these results are doubtful; see the notes after them.", "structure": {"cell": {"a": 3.664, "c": 18.136}, "sites": [["Ni", "2a", 0, 0, 0], ["Ni", "8g", 0, 0.5, 0.102], ["Sn", "2b", 0, 0, 0.5], ["Se", "4e", 0, 0, 0.1801]], "relaxed_in": "r²SCAN+rVV10", "starting_structure": "a calculated one from the Alexandria database"}, "values": {"magnetic_order": "antiferromagnetic", "kind_of_order_is_decided_in_this_method": false, "net_moment_μB_per_formula_unit": 0.0, "site_moments_μB": {"Ni2": [0.29, -0.29], "Se": [0.04, -0.04]}, "with_spin_orbit": {"sizes_of_spin_moments_μB": {"Ni": {"from": 0.0, "to": 0.29}}}, "without_it_on_the_same_k_points": {"sizes_of_spin_moments_μB": {"Ni": {"from": 0.0, "to": 0.29}}}, "list_of_orders": [{"order": "the ground state's order (spins opposed in all of the Ni2–Ni2 pairs at 3.69 Å and all at 5.37 Å)", "energy_meV_per_magnetic_atom": -4.9}, {"order": "spins opposed in all of the Ni2–Ni2 pairs at 3.69 Å and none at 5.37 Å", "energy_meV_per_magnetic_atom": -3.1}, {"order": "spins opposed in none of the Ni2–Ni2 pairs at 3.69 Å and all at 5.37 Å", "energy_meV_per_magnetic_atom": -1.9}, {"order": "no moments", "energy_meV_per_magnetic_atom": -0.1}, {"order": "parallel spins (0.2 μB on Ni)", "energy_meV_per_magnetic_atom": 0}]}, "ground_state": {"method": "r²SCAN+rVV10", "program": "dft", "energy_above_hull_meV_per_atom": 0}, "notes_on_the_results": {"notes": ["By their coarse meshes of k-points, the list's energies can be several meV off.", "The magnetic order is undecided, since the lowest states are too close to rank with confidence. One of them has a net moment of 1.0 μB per formula unit, and the values are for another. Spins are parallel out to 3.66 Å, and opposed in all of the Ni2–Ni2 pairs at 3.70 Å and in all at 4.52 Å. The spins form alternating (001) layers, 3.7 to 5.4 Å apart. DFT often gives a metal weak moments that the real one lacks, so this one's may not be real.", "This is the lowest state found from 14 collinear starts. The list's distances and energies, per magnetic atom, are from rougher runs with fewer k-points, on the structure relaxed from parallel spins. With the two compared states relaxed and with the full k-points, this state lies 3.9 meV per magnetic atom below parallel spins. The atoms that count as magnetic here are 4/5 of the Ni."]}}